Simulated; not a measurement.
{"property": "migration barrier, by several methods", "host": "BN", "host_structure": "hexagonal", "defect": "interstitial Zn", "charge": 2, "unpaired_electrons": 0, "definition": "The highest point of the lowest path that was found on which the guest can travel without end in at least one direction, counted from the defect's lowest form (a form is a relaxed local minimum), at a fixed charge and spin. As for diffusion in equilibrium, the path needn't pass through that form, though a guest that starts there has to get out of it first. The guest may take a host atom's site while that atom stays beside it (within 3.3 Å for the lowest form, unless the path has a lower one, and about 4.7 Å on the way, or 0.3 Å more in the larger cell). It leaves out the energy to form the defect, and any trapping at others. That path is r²SCAN's, for travel within the (0 0 1) plane. A rough first look in r²SCAN tried the charges +2 and 0. This one was taken as the lowest of those over part of the gap. It needn't be the stable one at a given Fermi level.", "in_every_method": "The structures are r²SCAN's, in fixed supercells on the host's measured lattice (Wyckoff, Crystal Structures, volume 1, 1963), and the other methods' values are at those. A method shares the doubts of those that it builds on. There is no zero-point, thermal or spin–orbit term, and the two functionals have no added dispersion term. The values are for supercells with no spin polarisation, and a state with opposite moments on two parts of the defect can be lower. A charged cell has a uniform background, and no correction, which would nearly cancel in a barrier.", "check_against_measurements": "Only the two functionals were set against measurements of anything like this defect. The search can miss a lower form or path, which no later method would mend, and a measured barrier can include trapping or be along a harder direction.", "methods": [{"method": "r²SCAN", "program": "dft", "how": "Plane-wave PAW DFT, on the host's measured lattice (Wyckoff, Crystal Structures, volume 1, 1963), with the supercell fixed and all atoms free, but for one far atom in each layer, whose two coordinates along the layer were fixed to keep the layers in register. Forms were relaxed from many starts and joined by climbing-image elastic bands, in r²SCAN at 420 eV, in 128 sites with one mean-value k-point. The search then went on from its low forms and hops in 432 sites with the Γ point. In all it took 44 relaxations and 33 bands in r²SCAN. r²SCAN's barrier is from single points on the deciding structures, at 520 eV with one mean-value k-point. Those runs were made earlier, and aren't among the times below.", "known_error": "It missed 10 loosely measured barriers of interstitials, most in nitrides, by 0.43 eV on average (at worst 1.15 too low).", "barrier_eV": 0.31}, {"method": "HSE06", "program": "dft", "how": "r²SCAN's value, plus the change from r²SCAN to HSE06 in self-consistent single points, in 128 sites at 520 eV with one mean-value k-point.", "known_error": "With its own structures it did about as well as r²SCAN on those.", "barrier_eV": 0.35}, {"method": "RPA+ on r²SCAN's orbitals", "program": "dft", "how": "r²SCAN's value, plus the change from r²SCAN to exact exchange with random-phase correlation and a local short-range correction, evaluated once on r²SCAN's orbitals. That is for the whole cell of 128 sites at 500 eV, without the cores' correlation, at the one k-point (½, ½, 0).", "known_error": "It wasn't checked on this sort of defect, and was no nearer than r²SCAN to other guests' measured barriers. Another k-point moved its change by up to 0.24 eV in a test with a small gap, and by 0.03 or less in four others.", "barrier_eV": 0.32, "each_run_with_its_scf": ["15.3 minutes on 32 vCPUs, with 20 GiB", "15.5 minutes on 32 vCPUs, with 20 GiB"]}, {"method": "RPA+ on HSE06's orbitals", "program": "dft", "how": "HSE06's value, plus the change from HSE06 to exact exchange with random-phase correlation and a local short-range correction, evaluated once on HSE06's orbitals. That is for the whole cell of 128 sites at 500 eV, without the cores' correlation, at the one k-point (½, ½, 0).", "known_error": "It wasn't checked on this sort of defect, and was no nearer than r²SCAN to other guests' measured barriers. Other k-points moved its change by up to 0.05 eV in five hops in Si and Ge.", "barrier_eV": 0.32, "each_run_with_its_scf": ["33.1 minutes on 32 vCPUs, with 24 GiB", "19.5 minutes on 32 vCPUs, with 24 GiB"]}, {"method": "CCSD(T) embedded in RPA+", "program": "dft", "how": "The value in RPA+ on HSE06's orbitals, plus the change when coupled cluster with singles, doubles and perturbative triples replaces it for 66 electrons on and around 1 Zn, 7 N and 6 B, in the same cell and at the same k-point. It keeps about 8 to 11 virtual natural orbitals for each occupied one, with an MP2 correction for more. The rest of the crystal stays in RPA+.", "known_error": "It wasn't checked on this sort of defect, and was no nearer than r²SCAN to other guests' measured barriers. A larger region or more virtual orbitals moved it by up to 0.03 eV in five simple closed-shell hops.", "barrier_eV": 0.35, "each_run_with_its_scf_and_rpa": ["89.6 minutes on 32 vCPUs, with 37 GiB", "54.5 minutes on 32 vCPUs, with 37 GiB"]}], "warnings_in_those_runs": {"correlation_precision": "With these settings, the correlated method runs partly below double precision."}, "structures": {"about": "r²SCAN's places in the smaller cell, in Å, of the atoms near the change, at the minimum and then at the saddle, where like atoms are paired by nearness. The saddle needn't lie beside the minimum, so the arrows needn't show a single hop, and an atom's periodic image may be nearer to the guest than the place that is shown. A star marks CCSD(T)'s region.", "unit_cell_ang": [[2.504, 0.0, 0.0], [-1.252, 2.169, 0.0], [0.0, 0.0, 6.661]], "supercell_ang": [[10.016, 0.0, 0.0], [-5.008, 8.674, 0.0], [0.0, 0.0, 13.322]], "atoms": ["Zn* 0.00 0.00 0.00 → 0.18 1.33 -0.17", "N* 0.00 1.44 1.74 → 0.00 1.44 1.74", "B* 0.00 1.48 -1.86 → -0.02 1.45 -2.19", "N* 1.24 0.72 -1.74 → 1.24 0.72 -1.88", "N* 1.24 -0.72 1.74 → 1.25 -0.73 1.80", "N* -1.25 0.72 -1.74 → -1.25 0.72 -1.91", "N* 0.00 -1.44 -1.74 → 0.00 -1.45 -1.81", "N* -1.25 -0.72 1.74 → -1.26 -0.73 1.78", "N* 0.00 2.90 -1.80 → 0.00 2.88 -1.91", "B* 1.28 0.74 1.86 → 1.29 0.69 1.88", "B* 1.28 -0.75 -1.86 → 1.26 -0.76 -1.85", "B* -1.29 0.74 1.86 → -1.30 0.70 1.83", "B* -1.29 -0.74 -1.86 → -1.26 -0.75 -1.85", "B* 0.00 -1.49 1.86 → -0.01 -1.46 1.79", "B 0.00 2.92 1.72 → -0.01 2.94 1.83", "B 2.52 1.46 -1.72 → 2.54 1.45 -1.85", "B 1.25 3.62 -1.75 → 1.27 3.63 -1.85", "N 2.51 1.45 1.80 → 2.50 1.44 1.81", "N 1.25 3.61 1.70 → 1.25 3.62 1.78", "B -2.53 1.46 -1.72 → -2.53 1.45 -1.84", "B -1.26 3.62 -1.75 → -1.27 3.62 -1.84", "N 2.50 2.89 -1.70 → 2.51 2.89 -1.81"]}, "run_times": ["r²SCAN single point, in the DFT code, 2 runs (129 atoms): 11 s each on 16 vCPUs (AMD EPYC).", "HSE06 single point, in the DFT code, 2 runs (129 atoms): 35 to 39 s each on 16 vCPUs (AMD EPYC).", "RPA+ single point on r²SCAN's orbitals, in the DFT code, 2 runs (129 atoms): 921 to 933 s each on 32 vCPUs (AMD EPYC).", "RPA+ single point on HSE06's orbitals, in the DFT code, 2 runs (129 atoms): 1,172 to 1,991 s each on 32 vCPUs (AMD EPYC, Intel Xeon).", "CCSD(T) within RPA+ single point on HSE06's orbitals, in the DFT code, 2 runs (129 atoms): 3,269 to 5,377 s each on 32 vCPUs (AMD EPYC)."]}